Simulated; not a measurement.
{"formula": "CsSnAsBr6", "space_group": "P312", "property": "refractive index and optical absorption", "method": {"name": "r²SCAN+rVV10 by independent particles, moved to HSE06's gap, without excitons, local fields, phonons or spin–orbit coupling", "program": "dft", "known_error": "In our tests on 54 crystals with direct gaps over 1.2 eV, it missed the refractive index measured below the gap by 3% on average, while Abbe numbers were about a quarter too high, and absorption near the edge was often only half the measured."}, "notes": ["The onsets share the error of HSE06's gap. In our tests on 150 semiconductors to which it gave 1 to 4 eV, HSE06 missed the measured gap by 0.3 eV on average, and was up to about 1 eV too narrow in ionic ones.", "The remaining notes are on the crystal's structure and ground state.", "The gap of a halide in r²SCAN+rVV10 is typically 25 to 35% too narrow, by our tests."], "caution": "Some of these results are doubtful; see the notes after them.", "structure": {"cell": {"a": 7.264, "c": 7.905}, "sites": [["Cs", "1a", 0, 0, 0], ["Sn", "1d", "1/3", "2/3", 0.5], ["As", "1f", "2/3", "1/3", 0.5], ["Br", "6l", 0.3805, 0.0325, 0.7014]], "relaxed_in": "r²SCAN+rVV10", "starting_structure": "a calculated one from the Alexandria database"}, "values": {"refractive_index_at_long_wavelengths": 2.07, "electronic_permittivity": 4.3, "refractive_index_at_589_nm": 2.2, "refractive_index_at_589_nm_by_polarisation": {"across c": 2.22, "along c": 2.16}, "birefringence_at_long_wavelengths": 0.04, "birefringence_at_589_nm": 0.054, "abbe_number": 11, "onset_of_direct_absorption_at_1_per_μm_eV": 3.16, "onset_above_band_gap_eV": 0.15, "onset_of_direct_absorption_at_10_per_μm_eV": 3.93, "direct_absorption_at_589_nm_per_μm": 0, "efficiency_of_an_ideal_solar_cell_0.5_μm_thick_by_direct_absorption_percent": 2.7}, "ground_state": {"method": "r²SCAN+rVV10", "program": "dft", "energy_above_hull_meV_per_atom": 120, "magnetic_order": "none"}, "notes_on_the_results": {"notes": ["Every transition is moved up by 0.55 eV, which makes the least direct gap 3.08 eV, as in HSE06. The band gap in HSE06 is 3.01 eV, and without phonons nothing is absorbed between the two.", "The transition across r²SCAN+rVV10's least direct gap, at A, is weak: its Kane energy 2|p|²/m is 0.13 eV, as a mean over polarisations (0.00 across c and 0.40 along c). The first transition at that point whose mean Kane energy is 1 eV or more lies 0.66 eV higher.", "The polarisations' onsets lie close together: their spread, from where one reaches 1 per μm to where all do, is 0.05 eV.", "Up to 10 eV, the mean ε₂, smoothed by 0.1 eV, has 5 peaks, of which the lowest in energy and the most prominent are 0.59 at 3.3 eV, 7.5 at 4.3 eV, 9.6 at 5.4 eV and 4.5 at 6.8 eV.", "Sunlight (AM1.5G) offers 1.8 mA/cm² above the band gap of 3.01 eV, of which a film 500 nm thick on a mirror, with no reflection at its front, absorbs 1.1 by direct transitions. With only the radiative loss of a perfect absorber with that gap, a film's efficiency would be 2.7%.", "Spin–orbit coupling, which is left out, narrows the least direct gap by 0.05 eV, and may move the onsets by as much."]}, "run_times": {"this_property": ["HSE06 single point with band energies (9 atoms, 48 k-points, bands at 4 k-points): 46 s on 16 vCPUs (Intel Xeon).", "r²SCAN+rVV10 single point with independent-particle optics (9 atoms, 4×4×4 k-mesh, 101 bands, k·p interpolation between the k-points): 37 s on 4 vCPUs (Intel Xeon).", "r²SCAN+rVV10 single point with independent-particle optics (9 atoms, 4×4×4 k-mesh, 1 k-point for the optics, 24 empty bands): 38 s on 4 vCPUs (Intel Xeon).", "Together these used 17 vCPU-minutes."]}}